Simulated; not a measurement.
{"formula": "AgScS2", "space_group": "P-3m1", "property": "point defect", "of": {"defect": "interstitial H"}, "method": {"name": "DD-RSH-CAM supercell at one k-point, with the atoms held where r²SCAN left them after a search in PBEsol, and corrected for its size", "program": "VASP 6.6.1, with our DFT code for the band gap and the permittivities, our DFT code for the step to the valence-band top, and pydefect 0.10.1 for the correction", "known_error": "Hydrogen's levels were 0.13 eV from measured ones on average in eight semiconductors. Any check of this hybrid's levels against measurement, here or in the notes, used r²SCAN's step from the supercell's highest filled level to the valence-band top. None was repeated with the hybrid's own step, which is used here. That step is calculated in our DFT code, and is taken to be the same in VASP."}, "notes": ["Charges from +1 to −1 were calculated, in a supercell of 48 atoms whose images lie 9.8 Å apart. There, at one mean-value k-point, away from Γ, VASP relaxed eleven defect structures with PBEsol, and then, with r²SCAN, the best at each charge that the defect held. A relaxation stops, often at its first step in the second functional, once it is predicted to gain under 4 meV more in the first or 8 meV in the second, and that gain is counted. One that runs out of steps may have up to 50 meV left. The size correction (after Kumagai and Oba) uses a static permittivity of 15 to 30 by axis.", "Only its likeliest places were calculated, so a lower one may have been missed. Only the nearest neighbours are listed, so longer bonds may be left out.", "The remaining notes are on the crystal's structure and ground state.", "r²SCAN puts Cu's and Ag's filled d levels too high, so such a compound's gap is typically 0.6 to 1.1 eV too narrow, and can close."], "caution": "Some of these results are doubtful; see the notes after them.", "structure": {"cell": {"a": 3.718, "c": 6.434}, "sites": [["Ag", "1a", 0, 0, 0], ["Sc", "1b", 0, 0, 0.5], ["S", "2d", "1/3", "2/3", 0.2739]], "relaxed_in": "r²SCAN", "starting_structure": "a calculated one from the Open Quantum Materials Database"}, "values": {"host_band_gap_eV": 2.21, "stable_charges": [1, -1], "transition_levels": [{"charges": "+1/-1", "above_valence_band_eV": 1.57, "below_conduction_band_eV": 0.64}]}, "ground_state": {"method": "r²SCAN", "program": "our DFT code", "energy_above_hull_meV_per_atom": 0, "magnetic_order": "none"}, "notes_on_the_results": {"notes": ["VASP then ran DD-RSH-CAM on three of the defect's structures and on the perfect cell, with the atoms held. Those are the states that were stable in r²SCAN or might become so, and the hybrid hasn't tested any other charge. The valence-band top is the perfect cell's highest level, moved by DD-RSH-CAM's own step from its k-point to the true top, and the gap of 2.2 eV is DD-RSH-CAM's by our DFT code. The step from the perfect cell's highest filled level to the valence-band top is 0.38 eV, by two DD-RSH-CAM runs in our DFT code on r²SCAN's structures: the perfect supercell at its one k-point, and the crystal's own cell on a k-mesh. Having only one k-point shifts that level, usually downwards through the exact exchange, and counting the step from it cancels that error. DD-RSH-CAM's share of exact exchange falls from 100% at short range to 11% at long range, which is the inverse of the crystal's electronic permittivity, and is half way between at 0.4 Å.", "As the Fermi level rises through the gap, the defect's charge goes from +1 to −1. (+1/−1) lies 1.57 eV above the valence-band top and 0.64 eV below the conduction-band bottom. It takes more than one electron at once (negative U), and there the charge 0 lies 0.63 eV higher by a hydrogen-like estimate.", "Counting from the valence-band top, the study from r²SCAN's energies, in HSE06's gap of 1.9 eV, has (+1/−1) at 1.36 eV. That puts (+1/−1) 0.58 eV below HSE06's conduction-band bottom.", "At a charge of +1, it has 1 S at 1.36 Å. At a charge of −1, it has 3 Sc at 2.00 Å and 1 S at 2.39 Å.", "Another form of this crystal is 4 meV per atom lower, so this one may be unstable to a distortion that this supercell can't hold."]}, "run_times": {"this_property": ["Our DFT code, r²SCAN DFPT permittivity and Born charges with their ground state (4 atoms, 243 k-points, further k-points of its own for the field's response): 34 s on 4 vCPUs (AMD EPYC).", "Our DFT code, RPA@r²SCAN dielectric matrix at one q-point with its ground state (4 atoms, 9 k-points, 691 empty bands, 150 eV screening cutoff): 3 s on 4 vCPUs (AMD EPYC).", "Our DFT code, DD-RSH-CAM single point (4 atoms, 243 k-points): 15 s on 16 vCPUs (Intel Xeon).", "Our DFT code, DD-RSH-CAM's screened stand-in single point with band energies (4 atoms, 243 k-points, bands at 3 k-points): 32 s on 16 vCPUs (Intel Xeon).", "Our DFT code, r²SCAN single point (4 atoms, 144 k-points): 7 s on 4 vCPUs (Intel Xeon).", "Our DFT code, HSE06 single point with band energies (4 atoms, 243 k-points, bands at 3 k-points): 30 s on 16 vCPUs (Intel Xeon).", "Our DFT code, r²SCAN single point with band energies (4 atoms, 288 k-points, bands at 4 k-points): 8 s on 4 vCPUs (Intel Xeon).", "Our DFT code, r²SCAN DFPT Γ-point phonons, permittivity and Born charges with their ground state (4 atoms, 243 k-points, further k-points of its own for the field's response): 41 s on 4 vCPUs (AMD EPYC).", "Our DFT code, r²SCAN DFPT Γ-point phonons with their ground state (4 atoms, 972 k-points): 13 s on 16 vCPUs (AMD EPYC).", "pydefect, finite-size charge corrections, 13 runs: 2 to 3 s each on 4 vCPUs, summing to 27 s.", "Our DFT code, DD-RSH-CAM single point of the perfect supercell for the step to the valence-band top (48 atoms, 1 k-point): 45 s on 16 vCPUs (Intel Xeon).", "Our DFT code, DD-RSH-CAM single point with band edges for the step to the valence-band top (4 atoms, 256 k-points): 17 s on 16 vCPUs (Intel Xeon).", "Its runs, timed or not, include those on the perfect crystal, and the semilocal search for the defect's structures."]}}